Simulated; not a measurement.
{"formula": "SrGa2Si2O8", "space_group": "P2_1/c", "property": "point defect", "of": {"defect": "Ni on Ga's site", "site": ["Ga", "4e", 0.4305, 0.0747, 0.7282]}, "method": {"name": "r²SCAN supercell at one k-point, searched from several starting structures in PBEsol, corrected for its size, and set against HSE06's band edges", "program": "VASP 6.6.1, with our DFT code for the band edges and the permittivity, and pydefect 0.10.1 for the correction", "known_error": "Twenty-nine levels of Ti to Cu, nearly all in tetrahedral semiconductors, were 0.2 eV from measured ones on average, but both in gaps of over 3.5 eV were 0.8 too high; formation energies were 0.5 eV off for Schottky and Frenkel pairs, nearly all in halides, and a like calculation of neutral oxygen vacancies was 0.8 eV off."}, "notes": ["Only the nearest neighbours are listed, so longer bonds may be left out.", "The remaining notes are on the crystal's structure and ground state.", "The gap in r²SCAN is typically 20 to 30% too narrow, by our tests."], "caution": "Some of these results are doubtful; see the notes after them.", "values": {"stable_charges": null, "transition_levels": null, "formation_energy_with_fermi_level_at_valence_band_top_eV": null, "formation_energy_with_fermi_level_in_mid_gap_eV": null}, "structure": {"cell": {"a": 8.406, "b": 9.512, "c": 9.01, "beta": 90.72}, "sites": [["Sr", "4e", 0.2484, 0.0865, 0.1113], ["Ga", "4e", 0.0731, 0.6902, 0.0534], ["Ga", "4e", 0.4305, 0.0747, 0.7282], ["Si", "4e", 0.0595, 0.0817, 0.7435], ["Si", "4e", 0.4463, 0.7008, 0.062], ["O", "4e", 0.0115, 0.0689, 0.3098], ["O", "4e", 0.0593, 0.6285, 0.6232], ["O", "4e", 0.0635, 0.1932, 0.6074], ["O", "4e", 0.2365, 0.0741, 0.8197], ["O", "4e", 0.2747, 0.6441, 0.0067], ["O", "4e", 0.4261, 0.1965, 0.5727], ["O", "4e", 0.4382, 0.6363, 0.6193], ["O", "4e", 0.4842, 0.0985, 0.3058]], "relaxed_in": "r²SCAN", "starting_structure": "a calculated one from the Materials Project"}, "ground_state": {"method": "r²SCAN", "program": "our DFT code", "energy_above_hull_meV_per_atom": 0, "magnetic_order": "none"}, "notes_on_the_results": {"notes": ["Charges from +1 to −3 were calculated, in a supercell of 104 atoms whose images lie 12.2 Å apart. There, at one mean-value k-point, away from Γ, VASP relaxed 32 defect structures with PBEsol, and then, with r²SCAN, the best at each charge that the defect held. A relaxation stops, often at its first step in the second functional, once it is predicted to gain under 4 meV more in the first or 8 meV in the second, and that gain is counted. One that runs out of steps may have up to 50 meV left. The size correction (after Kumagai and Oba) uses a static permittivity of 6.5 to 7.1 by axis. Of two sites it is on the one that is lowest at a charge of −1, by 0.21 eV in PBEsol. Its other charges were started only there, and on another site its levels may differ.", "The band edges are HSE06's, by our DFT code, 6.0 eV apart. Aligned by the mean electrostatic potential, HSE06's valence-band top lies 0.85 eV below r²SCAN's, and its conduction-band bottom 0.36 eV above r²SCAN's, whose gap is 4.76 eV with the supercell's settings. Unless it is said below, a deep level stays put while those edges move, so its depth changes by that edge's shift.", "The defect's levels aren't settled, since at a charge of −2 and −3 a run didn't finish or didn't settle.", "The study goes on without counting those runs of the defect, so none of the numbers below is settled. As the Fermi level rises through the gap, the defect's charge goes from +1 to 0, then −1. (+1/0) lies 0.98 eV above the valence-band top and 4.99 eV below the conduction-band bottom. (0/−1) lies 3.10 eV above the valence-band top and 2.86 eV below the conduction-band bottom.", "At a charge of −1, with two unpaired electrons and 88% of the atoms' spin on one Ni, it has 4 O at 1.92 to 1.97 Å, where Ga had 4 O at 1.82 to 1.85 Å. At a charge of 0, with three unpaired electrons and 70% of the atoms' spin on one Ni, it has 4 O at 1.82 to 1.87 Å, where Ga had 4 O at 1.82 to 1.85 Å. At a charge of +1, with four unpaired electrons and 55% of the atoms' spin on one Ni, it has 4 O at 1.79 to 1.82 Å, where Ga had 4 O at 1.82 to 1.85 Å.", "Formation energy, not settled: 1.05 eV with the Fermi level in mid-gap (0.07 eV at the valence-band top and −1.82 eV at the conduction-band bottom), under the conditions of growth that favour the defect most, with chemical potentials, counted from the elements at 0 K, of −1.23 eV for Ni and −3.74 eV for Ga, in equilibrium with O₂ gas at 1000 K and 1 bar, solid SiO₂ from the Materials Project, solid SrSiO₃ from the Materials Project and solid NiO from the Materials Project. Where the energy is below zero, the defect would form until it had moved the Fermi level.", "At a charge of −1 the defect can capture a hole from the valence-band top, which frees 3.10 eV. Its luminescence isn't settled, since its levels aren't, so these numbers are only for information. The atoms then move, by 3.0 amu^½ Å in mass-weighted distance, and give 1.16 eV to phonons, so the emission peaks at 1.95 eV. Of that relaxation, 0.39 eV is the correction for the cell's size, mostly for the ions' polarisation beyond it. The motion and its forces are only those within the cell. By the forces that set off that motion, the phonons' mean energy is 74 meV, and so the Huang–Rhys factor is 16. That makes the band 0.69 eV wide at half its height in the cold, and 0.73 eV at 300 K. The two states' parabolas cross 0.82 eV up, which is the classical barrier to capture without light. Any error in HSE06's gap passes into these energies.", "At a charge of −2 and −3 at least one starting structure didn't settle, or rearranged the whole cell, and is left out. Where Ni has a partly filled d or f shell, its levels are less sure, since r²SCAN misplaces such a shell.", "The remaining notes are on the crystal's structure and ground state.", "Learned potentials relaxed some other structures of this formula and put them higher, and DFT didn't calculate them, so one may still be lower."]}, "run_times": {"this_property": ["Our DFT code, r²SCAN single point (52 atoms, 16 k-points): 17 s on 16 vCPUs (Intel Xeon).", "Our DFT code, HSE06 single point (52 atoms, 8 k-points): 2.5 min on 32 vCPUs (Intel Xeon).", "Our DFT code, r²SCAN single point with band energies (52 atoms, 36 k-points, bands at 4 k-points): 33 s on 16 vCPUs (Intel Xeon).", "Our DFT code, r²SCAN DFPT Γ-point phonons, permittivity and Born charges with their ground state (52 atoms, 16 k-points, further k-points of its own for the field's response): 5.0 min on 16 vCPUs (Intel Xeon).", "pydefect, finite-size charge corrections, 29 runs: 1 to 4 s each on 4 vCPUs, summing to 64 s.", "Its runs, timed or not, include those on the perfect crystal, and any on an element, but not those behind its hull of competing phases."]}}